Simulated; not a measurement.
{"formula": "Ba2PdPt2", "space_group": "Immm", "property": "relaxed structure and formation energy", "method": {"name": "r²SCAN", "program": "our DFT code", "known_error": "On alloys and other crystals with few anions or none in our tests, it missed measured formation enthalpies by 0.05 eV per atom and volumes by 1.5% on average. Its competing phases and elements may have used any of our builds. Put on one zero, their energies agreed within 0.13 meV per atom in nine of ten, but about one magnetic run in fifty ended in another state."}, "notes": ["A learned potential took the relaxation's first steps, and DFT finished it. No distortion of lower symmetry was looked for, except any that an order of spins or orbitals brings, so the crystal may be unstable against one.", "The values with spin–orbit coupling rest on a further run, with no atom moved. All the others leave it out. In our tests on six compounds, our DFT code and VASP differed by 0.01 eV per atom on average in the coupling's effect on the formation energy.", "The hull is built from a list of measured and predicted phases of these elements, in the same method. Most of those were relaxed by a learned potential and then loosely by DFT, which in a few left the potential's cell as it was.", "In our tests the cohesive energies of 22 transition metals missed by 0.4 eV per atom on average, and a compound carries its elements' errors in proportion.", "The states at the Fermi level are averaged over about 0.1 eV.", "The formation energy is relative to bcc Ba, fcc Pd (ferromagnetic in r²SCAN, unlike the real metal; the moments lower that metal by about 10 meV per Pd atom) and fcc Pt.", "Our list of phases has no other structure of this formula, so none was compared."], "values": {"formation_energy_eV_per_atom": -0.787, "energy_above_hull_meV_per_atom": 38, "cohesive_energy_eV_per_atom": 4.69, "band_gap_eV": 0.0, "states_at_fermi_level_per_eV_per_atom": 0.28, "unenhanced_sommerfeld_coefficient_mJ_per_K2_per_mol_of_atoms": 0.65, "density_g_per_cm3": 10.16, "volume_Å3_per_atom": 25.22, "magnetic_order": "none", "formation_energy_with_spin_orbit_eV_per_atom": -0.753, "band_gap_with_spin_orbit_eV": 0.0, "states_at_fermi_level_with_spin_orbit_per_eV_per_atom": 0.28, "dimensions_of_bonding": 3, "is_polar": false, "nearest_neighbours_Å": {"Pt–Pt": 2.74, "Pd–Pt": 2.77, "Ba–Pt": 3.24}, "neighbours": {"Ba": "6 Pt (2 at 3.24 and 4 at 3.31 Å), 4 Pd (2 at 3.33 and 2 at 3.77 Å) and 5 Ba (1 at 3.68 and 4 at 3.82 Å)", "Pd": "4 Pt at 2.77 Å and 8 Ba (4 at 3.33 and 4 at 3.77 Å) [icosahedron]", "Pt": "2 Pt at 2.74 and 2.82 Å, 2 Pd at 2.77 Å and 6 Ba (2 at 3.24 and 4 at 3.31 Å)"}, "lowest_mixture_of_other_formulas": [{"formula": "Ba2Pd3Pt", "space_group": "R-3m", "share_of_atoms": 0.4, "formation_energy_eV_per_atom": -0.714, "structure_is_from": "our own calculations"}, {"formula": "Ba2Pt3", "space_group": "Cmce", "share_of_atoms": 0.333, "formation_energy_eV_per_atom": -0.903, "structure_is_from": "OQMD"}, {"formula": "BaPt", "space_group": "P6_3/mmc", "share_of_atoms": 0.267, "formation_energy_eV_per_atom": -0.893, "structure_is_from": "the Materials Project"}], "energy_above_that_mixture_meV_per_atom": 38}, "structure": {"cell": {"a": 4.767, "b": 5.554, "c": 9.525}, "sites": [["Ba", "4i", 0, 0, 0.3067], ["Pd", "2b", 0, 0.5, 0.5], ["Pt", "4g", 0, 0.2535, 0]], "relaxed_in": "r²SCAN", "before_relaxation": {"source": "a calculated one from the Alexandria database", "space_group": "Immm", "cell": {"a": 4.812, "b": 5.592, "c": 9.678}, "sites": [["Ba", "4i", 0, 0, 0.3073], ["Pd", "2b", 0, 0.5, 0.5], ["Pt", "4g", 0, 0.2532, 0]]}}, "notes_on_the_results": {"notes": ["No lower state came from starting with parallel or opposed spins.", "Its electrons could fill whole bands, but these overlap the next by at least 0.72 eV."]}, "run_times": {"relaxation_and_ground_state": ["The learned potential PET-MAD, first guess at the structure, which DFT may not use (5 atoms): 14 s on 4 vCPUs (AMD EPYC).", "Our DFT code, r²SCAN single point, 7 runs: from 12 s (5 atoms, 75 k-points, spin-polarised) to 23 s (10 atoms, 128 k-points, spin-polarised, light settings) on 4 vCPUs (AMD EPYC), summing to 1.9 min.", "Our DFT code, r²SCAN single point, 3 runs (10 atoms, 128 k-points, spin-polarised, light settings): 10 to 12 s each on 16 vCPUs (AMD EPYC), summing to 32 s.", "Our DFT code, r²SCAN relaxation (5 atoms, 300 k-points, 5 steps): 18 s on 4 vCPUs (AMD EPYC).", "Our DFT code, r²SCAN single point with band energies (5 atoms, 384 k-points, bands at 322 k-points): 14 s on 16 vCPUs (AMD EPYC).", "Our DFT code, r²SCAN single point with density of states (5 atoms, 147 k-points, 1,176-point k-mesh for the density of states): 19 s on 4 vCPUs (AMD EPYC).", "Our DFT code, r²SCAN+SOC single point with density of states (5 atoms, 147 k-points, 1,176-point k-mesh for the density of states): 20 s on 16 vCPUs (AMD EPYC).", "Together these used 29 vCPU-minutes."]}}